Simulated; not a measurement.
{"formula": "Ni3Si0.5Ga0.5", "space_group": "Pm-3m", "property": "random alloy", "of": {"alloy": "Ni3Si1-xGax", "x": 0.5}, "method": {"name": "r²SCAN on a special quasirandom cell of 64 atoms, at 0 K and without the entropy of mixing", "program": "The DFT code, and icet 4.0 for the arrangement", "known_error": "We have no test on such alloys, and in our tests on eight alloys of two metals, the mixing energy missed the measured or fitted one by 17 meV per atom on average, and by 48 in Cu–Au."}, "notes": ["Those differ slightly, which adds to the error of any difference between the runs, and can by itself fail a check.", "In our tests on metals, r²SCAN made strong magnets' moments 14% too large on average, and gave moments to many that have no magnetic order, which can also shift a mixing energy.", "The distances are means over each shared site's 12 nearest atoms.", "The formation energy is relative to ferromagnetic fcc Ni, α-Ga and diamond Si."], "values": {"mixing_energy_meV_per_atom": 0.4, "interaction_parameter_eV_per_shared_site": 0.006, "formation_energy_eV_per_atom": -0.357, "net_spin_moment_μB_per_atom": 0.16, "mean_sizes_of_spin_moments_in_atomic_spheres_μB": {"Ni": 0.26}, "density_g_per_cm3": 8.7, "volume_Å3_per_atom": 10.74, "volume_above_vegards_law_percent": 0.0, "mean_nearest_neighbour_distances_Å": {"Ni–Si": 2.46, "Ni–Ga": 2.5}}, "structure": {"cell": {"a": 3.502}, "sites": [["Ni", "3c", 0, 0.5, 0.5], [{"Si": 0.5, "Ga": 0.5}, "1a", 0, 0, 0]], "relaxed_in": "r²SCAN", "starting_structure": "one between the relaxed Ni3Si and Ni3Ga, both begun in the structure of Ni3Si, which is a calculated one from the Materials Project"}, "ground_state": {"method": "r²SCAN", "program": "dft", "energy_above_hull_meV_per_atom": 0}, "notes_on_the_results": {"notes": ["The mixing energy takes the end members on the cell's own k-points, and would be 0.2 meV per atom with them on their usual meshes. In our tests on small cells of metals, the k-points left errors of up to 4 meV per atom in the mixing energy.", "The cell's spins were started in the ferromagnetic order that was found for Ni3Ga. No other start was tried, so a lower state may exist, and a real alloy's spins may be disordered. The mixing energy is taken from each end member's own lowest state, which for Ni3Si has no moments.", "The structure is the supercell's average, in Ni3Si's symmetry, and the atoms lie up to 0.05 Å from its sites. A learned potential took the relaxation's first steps, and DFT finished it.", "Another structure of this formula, one from the Materials Project in space group P4/mmm, lies 3 meV per atom below the crystal, which counts as a tie, and has nearly the same volume."]}, "run_times": {"this_property": ["r²SCAN single point, 15 runs: from 2 s (4 atoms, 256 k-points, spin-polarised) to 23 s (8 atoms, 432 k-points, spin-polarised, light settings) on 4 vCPUs, summing to 2.1 min.", "r²SCAN single point (16 atoms, 256 k-points, spin-polarised, light settings): 10 s on 16 vCPUs (AMD EPYC).", "r²SCAN single point (64 atoms, 5×5×5 k-mesh, spin-polarised): 5.3 min on 32 vCPUs (AMD EPYC).", "r²SCAN relaxation, 4 runs (4 atoms): from 9 s (5,324 k-points, 5 steps) to 14 s (4,394 k-points, 6 steps) on 4 vCPUs, summing to 44 s.", "r²SCAN relaxation, 2 runs (spin-polarised, 4 steps): 9 s (4 atoms, 4,394 k-points) and 9.2 min (64 atoms, 4×4×4 k-mesh) on 16 vCPUs (AMD EPYC).", "r²SCAN single point with band energies, 2 runs (4 atoms): 6 s (11×11×11 k-mesh, bands at 190 k-points) and 17 s (4,394 k-points, bands at 176 k-points, spin-polarised) on 4 vCPUs (AMD EPYC).", "The learned potential PET-OMat, first guess at the structure, which DFT may not use (4 atoms): 7 s on 4 vCPUs (AMD EPYC).", "r²SCAN single point (4 atoms, 686 k-points, spin-polarised, light settings): 10 s on 4 vCPUs (AMD EPYC).", "The learned potential PET-OMat, relaxations of the shaken end members, with the choice of their supercell (64 atoms): 16 s on 4 vCPUs (Intel Xeon).", "icet and the learned potential PET-OMat, search for a special quasirandom structure, and its relaxation to start DFT from (64 atoms): 19 s on 4 vCPUs (Intel Xeon).", "Together these used 5.6 vCPU-hours.", "Its runs, timed or not, include those on its pure end members."]}}